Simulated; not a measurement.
{"material": "amorphous Ta₀.₇Al₀.₃O₂.₂ on Si", "family": "amorphous insulators on silicon, germanium and other cubic channels", "design": {"channel": "Si", "host": "Ta", "guest": "Al", "share": 0.3, "nitrogen": 0}, "what": "one periodic stack of amorphous Ta₀.₇Al₀.₃O₂.₂ and Si(001), with two interfaces", "formula": "Al11Ta25O95Si88", "method": "A stack is periodic, with two abrupt interfaces on Si(001), and has no native oxide, interlayer, hydrogen or fixed charge. The insulator has just enough extra anions to take the electrons of the faces' cut bonds. The insulator was melted and quenched between the faces by the learned potential PET-MAD, with every mass set to 25 u, under restraints that keep the channel whole, its back bonds free of anions, the anions apart and the film unpolarised. Then r²SCAN relaxed it for up to about eight steps at one k-point, with the channel's inner planes held, and lined up the two sides by the potentials at their atoms. The insulator's edges are medians over 6 cells of the glass alone, which PET-MAD quenched and r²SCAN relaxed. They are from PBE0 with 1/ε∞ of exact exchange, in one snapshot of PET-MAD's zero-point and 300 K vibrations. The channel's edges are HSE06's at r²SCAN's lattice, with the valence edge raised as spin–orbit coupling raises r²SCAN's. The code is our DFT code, but for the channel's lattice and spin–orbit shift and the glass's ε∞, which are VASP's.", "check_against_measurements": {"summary": "This method failed its check, against internal photoemission from one group on 12 channels and photoemission from seven groups on silicon. Between channels, a change in the insulator's conduction edge over the channel's valence edge was 0.68 eV off (root mean square), where 0.5 was allowed and predicting no change gives 0.70. A change of insulator was 0.69 eV off for electrons, against 0.64, and 0.87 for holes, against 0.92. Without silica, both were about twice as far off as predicting no change. Against internal photoemission, the conduction edges of insulators other than silica lay 0.5 eV too low on silicon, on average, and 0.5 eV too high on germanium. Barriers for holes were 0.7 eV too high on average, and Al₂O₃'s and HfO₂'s on silicon 0.9 to 2.3 eV too high. Nine of the alloy channels weren't compared, SiGe among them. The channel's gap, which the barrier for electrons subtracts, is unchecked, as are the density, the permittivity and the bonds.", "properties": {}}, "caveats": ["The potential feels no long-range field, and it sets where the ions near the interface end up, and so the interface's dipole. Melting eight pairs again in r²SCAN moved their mean barriers by up to 0.7 eV, and the standard errors leave that out.", "A stack has a gap if r²SCAN gives it over 0.3 eV at its one k-point. The others are averaged in, and the mean is unsound if they are the majority.", "By our own rule, a cell is partly crystallised if its cations' strongest Bragg peak is over half a perfect crystal's. Glassy ones have 0.15 to 0.4 of it, and some lie between.", "The hybrid's gaps of these glasses can miss those of real films by about 2 eV either way. Silica's is 9.9 eV against a measured 8.9 (Afanas'ev and Stesmans, 2000)."], "against_photoemission": "This very pair wasn't compared. In the check's Ta₂O₅ on Si, the barrier for holes is 0.53 eV above one group's measured value. This design may miss by another amount.", "this_stack": {"electron_barrier_ev": 0.467, "hole_barrier_ev": 4.503, "r2scan_gap_at_one_k_point_ev": 0.413}, "mean_of_all_stacks": {"electron_barrier_ev": 0.531, "hole_barrier_ev": 4.439, "percent_with_a_gap": 70.0}, "partly_crystallised": false, "strongest_bragg_peak_of_the_cations": 0.255, "mean_atom_of_the_channel_faces": {"bonds_to_insulator_anions": 2.062, "bonds_to_insulator_cations": 0.0, "bonds_along_the_face": 0.0, "share_with_under_four_bonds": 0.0}, "largest_force_left_ev_angstrom": 0.075, "quench_ps": 13.8, "structure_from_learned_potential": {"lattice_angstrom": [[10.88, 0.0, 0.0], [0.0, 10.88, 0.0], [0.0, 0.0, 33.487]], "sites_fractional": [["Si", 0.0292, 0.0276, 0.4039], ["Si", 0.23, 0.2365, 0.4098], ["Si", 0.0085, 0.5277, 0.4068], ["Si", 0.2258, 0.7334, 0.4039], ["Si", 0.5118, 0.0098, 0.4042], ["Si", 0.7715, 0.2843, 0.4041], ["Si", 0.5148, 0.5183, 0.4066], ["Si", 0.7185, 0.7292, 0.4032], ["Si", 0.1234, 0.3806, 0.369], ["Si", 0.3723, 0.1294, 0.3673], ["Si", 0.1273, 0.8803, 0.3639], ["Si", 0.3746, 0.6268, 0.3661], ["Si", 0.6216, 0.3788, 0.3649], ["Si", 0.8757, 0.1307, 0.3671], ["Si", 0.6205, 0.8755, 0.3631], ["Si", 0.8725, 0.6315, 0.3648], ["Si", 0.0023, 0.2543, 0.3261], ["Si", 0.2539, 0.0039, 0.3247], ["Si", 0.999, 0.7545, 0.3246], ["Si", 0.2504, 0.4986, 0.3262], ["Si", 0.4982, 0.25, 0.3256], ["Si", 0.7526, 0.0015, 0.3257], ["Si", 0.4971, 0.7489, 0.3241], ["Si", 0.7505, 0.5015, 0.3246], ["Si", 0.125, 0.125, 0.2843], ["Si", 0.375, 0.375, 0.2843], ["Si", 0.125, 0.625, 0.2843], ["Si", 0.375, 0.875, 0.2843], ["Si", 0.625, 0.125, 0.2843], ["Si", 0.875, 0.375, 0.2843], ["Si", 0.625, 0.625, 0.2843], ["Si", 0.875, 0.875, 0.2843], ["Si", 0.0, 0.0, 0.2437], ["Si", 0.25, 0.25, 0.2437], ["Si", 0.0, 0.5, 0.2437], ["Si", 0.25, 0.75, 0.2437], ["Si", 0.5, 0.0, 0.2437], ["Si", 0.75, 0.25, 0.2437], ["Si", 0.5, 0.5, 0.2437], ["Si", 0.75, 0.75, 0.2437], ["Si", 0.125, 0.375, 0.2031], ["Si", 0.375, 0.125, 0.2031], ["Si", 0.125, 0.875, 0.2031], ["Si", 0.375, 0.625, 0.2031], ["Si", 0.625, 0.375, 0.2031], ["Si", 0.875, 0.125, 0.2031], ["Si", 0.625, 0.875, 0.2031], ["Si", 0.875, 0.625, 0.2031], ["Si", 0.0, 0.25, 0.1624], ["Si", 0.25, 0.0, 0.1624], ["Si", 0.0, 0.75, 0.1624], ["Si", 0.25, 0.5, 0.1624], ["Si", 0.5, 0.25, 0.1624], ["Si", 0.75, 0.0, 0.1624], ["Si", 0.5, 0.75, 0.1624], ["Si", 0.75, 0.5, 0.1624], ["Si", 0.125, 0.125, 0.1218], ["Si", 0.375, 0.375, 0.1218], ["Si", 0.125, 0.625, 0.1218], ["Si", 0.375, 0.875, 0.1218], ["Si", 0.625, 0.125, 0.1218], ["Si", 0.875, 0.375, 0.1218], ["Si", 0.625, 0.625, 0.1218], ["Si", 0.875, 0.875, 0.1218], ["Si", 0.0019, 0.9981, 0.081], ["Si", 0.2458, 0.2525, 0.0808], ["Si", 0.0032, 0.4958, 0.0801], ["Si", 0.2544, 0.7443, 0.0804], ["Si", 0.5024, 0.997, 0.0804], ["Si", 0.7538, 0.2475, 0.0797], ["Si", 0.5043, 0.4966, 0.0809], ["Si", 0.7423, 0.7566, 0.0831], ["Si", 0.1237, 0.3717, 0.0355], ["Si", 0.3735, 0.123, 0.0431], ["Si", 0.127, 0.8676, 0.0413], ["Si", 0.3808, 0.6194, 0.0391], ["Si", 0.6279, 0.3709, 0.0391], ["Si", 0.8795, 0.1219, 0.0387], ["Si", 0.625, 0.8746, 0.0374], ["Si", 0.8679, 0.628, 0.0472], ["Si", 0.026, 0.2147, 0.9947], ["Si", 0.237, 0.0099, 0.0029], ["Si", 0.9727, 0.7625, 0.0056], ["Si", 0.2815, 0.472, 0.9981], ["Si", 0.4807, 0.2587, 0.0018], ["Si", 0.7765, 0.977, 0.9979], ["Si", 0.5235, 0.7227, 0.9971], ["Si", 0.7355, 0.5256, 0.0037], ["O", 0.5582, 0.4015, 0.8593], ["Ta", 0.6251, 0.0471, 0.6084], ["Ta", 0.3735, 0.3759, 0.4937], ["O", 0.1214, 0.6303, 0.4098], ["Ta", 0.8466, 0.9101, 0.4777], ["Ta", 0.7156, 0.3741, 0.8769], ["O", 0.7246, 0.5488, 0.4918], ["O", 0.6175, 0.1079, 0.419], ["O", 0.5498, 0.8444, 0.7399], ["Al", 0.6427, 0.137, 0.9315], ["O", 0.2792, 0.5038, 0.513], ["O", 0.2314, 0.5023, 0.6679], ["O", 0.3808, 0.9304, 0.8784], ["O", 0.5006, 0.9414, 0.5183], ["O", 0.1833, 0.6173, 0.8416], ["O", 0.1257, 0.6043, 0.7541], ["O", 0.8339, 0.7773, 0.6282], ["O", 0.0354, 0.2495, 0.8642], ["O", 0.2501, 0.5261, 0.9539], ["Ta", 0.6178, 0.8714, 0.8006], ["Al", 0.9344, 0.2321, 0.8255], ["O", 0.4656, 0.7648, 0.9539], ["Ta", 0.8505, 0.6506, 0.6692], ["Ta", 0.6656, 0.3837, 0.629], ["O", 0.0116, 0.6236, 0.653], ["O", 0.3332, 0.254, 0.5327], ["O", 0.6304, 0.321, 0.6845], ["O", 0.5391, 0.3186, 0.7778], ["O", 0.5176, 0.1875, 0.4938], ["O", 0.6239, 0.6202, 0.4168], ["O", 0.471, 0.0736, 0.5844], ["O", 0.8618, 0.9847, 0.7043], ["O", 0.9739, 0.9639, 0.4457], ["O", 0.9895, 0.2354, 0.9489], ["Ta", 0.9415, 0.991, 0.7563], ["O", 0.6792, 0.2083, 0.6143], ["Ta", 0.9067, 0.5937, 0.9264], ["O", 0.2829, 0.3475, 0.7395], ["O", 0.4896, 0.7028, 0.4885], ["O", 0.7919, 0.5265, 0.8868], ["Ta", 0.5734, 0.6021, 0.5219], ["O", 0.3737, 0.6189, 0.7288], ["O", 0.9145, 0.3907, 0.5212], ["O", 0.6745, 0.7083, 0.5551], ["Al", 0.4173, 0.5834, 0.6165], ["O", 0.6976, 0.7428, 0.6921], ["O", 0.7642, 0.4248, 0.5857], ["Al", 0.916, 0.4641, 0.5697], ["O", 0.0439, 0.5281, 0.9027], ["O", 0.6468, 0.1056, 0.7296], ["O", 0.1271, 0.1292, 0.42], ["O", 0.2866, 0.0107, 0.5032], ["O", 0.5208, 0.4369, 0.5209], ["O", 0.7244, 0.2752, 0.9206], ["O", 0.2785, 0.7679, 0.5272], ["Ta", 0.887, 0.8834, 0.8723], ["Ta", 0.3702, 0.8542, 0.4882], ["O", 0.4534, 0.6259, 0.5659], ["Ta", 0.6874, 0.9596, 0.7122], ["O", 0.9182, 0.0829, 0.803], ["O", 0.0669, 0.4084, 0.7235], ["O", 0.8803, 0.8702, 0.9893], ["O", 0.1334, 0.1095, 0.9907], ["Al", 0.456, 0.3443, 0.8234], ["Ta", 0.5345, 0.6892, 0.7081], ["O", 0.271, 0.7645, 0.7951], ["O", 0.0415, 0.4364, 0.5987], ["O", 0.0159, 0.8231, 0.8421], ["Al", 0.0446, 0.1536, 0.9071], ["O", 0.8624, 0.7574, 0.9085], ["O", 0.0639, 0.1131, 0.7379], ["O", 0.0022, 0.6744, 0.9676], ["O", 0.2006, 0.7433, 0.9138], ["Ta", 0.6387, 0.3736, 0.7372], ["O", 0.7992, 0.4045, 0.753], ["Ta", 0.3376, 0.8367, 0.9222], ["O", 0.2799, 0.2919, 0.4516], ["Al", 0.4589, 0.0668, 0.8595], ["Al", 0.6483, 0.1515, 0.4676], ["O", 0.749, 0.0417, 0.4878], ["Ta", 0.1326, 0.261, 0.7578], ["Ta", 0.8421, 0.4387, 0.4747], ["O", 0.9963, 0.3333, 0.7877], ["O", 0.7411, 0.2823, 0.456], ["O", 0.4536, 0.9345, 0.4405], ["O", 0.2909, 0.9475, 0.962], ["O", 0.9587, 0.6, 0.8038], ["O", 0.8741, 0.3928, 0.4149], ["O", 0.2499, 0.3973, 0.8776], ["O", 0.8889, 0.6199, 0.7241], ["O", 0.9423, 0.0254, 0.8953], ["O", 0.5293, 0.7244, 0.812], ["Ta", 0.1001, 0.7188, 0.8023], ["O", 0.5134, 0.4505, 0.6201], ["O", 0.8254, 0.4955, 0.9655], ["Ta", 0.4152, 0.0935, 0.5289], ["O", 0.1997, 0.1287, 0.8981], ["O", 0.9017, 0.8553, 0.5269], ["O", 0.3817, 0.3645, 0.9884], ["O", 0.4708, 0.6757, 0.6567], ["O", 0.73, 0.9511, 0.5796], ["O", 0.2558, 0.5935, 0.5993], ["Ta", 0.2416, 0.5089, 0.7222], ["Ta", 0.9516, 0.4988, 0.7586], ["O", 0.5867, 0.0884, 0.887], ["O", 0.7682, 0.7932, 0.4461], ["O", 0.0341, 0.8528, 0.7653], ["O", 0.907, 0.6294, 0.5647], ["O", 0.7621, 0.5107, 0.6571], ["O", 0.7645, 0.9077, 0.7664], ["O", 0.5308, 0.1839, 0.965], ["O", 0.9674, 0.5418, 0.4556], ["O", 0.6316, 0.6224, 0.986], ["O", 0.3876, 0.2108, 0.8455], ["O", 0.5198, 0.997, 0.8134], ["O", 0.7372, 0.877, 0.843], ["Al", 0.2202, 0.2379, 0.8606], ["O", 0.2665, 0.7876, 0.4464], ["Ta", 0.2199, 0.5503, 0.8988], ["Ta", 0.3719, 0.649, 0.8249], ["Ta", 0.8205, 0.7728, 0.5724], ["O", 0.3821, 0.4884, 0.8084], ["O", 0.7321, 0.0267, 0.9556], ["O", 0.3823, 0.6437, 0.8807], ["O", 0.5965, 0.539, 0.7293], ["Al", 0.1254, 0.5345, 0.6275], ["O", 0.4602, 0.4537, 0.4458], ["Al", 0.2941, 0.6247, 0.5481], ["O", 0.1946, 0.2165, 0.8054], ["O", 0.6146, 0.9725, 0.6581], ["O", 0.7915, 0.2951, 0.835]]}, "structure_after_r2scan": {"lattice_angstrom": [[10.88, 0.0, 0.0], [0.0, 10.88, 0.0], [0.0, 0.0, 33.487]], "sites_fractional": [["Si", 0.0317, 0.0284, 0.4039], ["Si", 0.2318, 0.2357, 0.4084], ["Si", 0.0122, 0.5279, 0.4057], ["Si", 0.2281, 0.7321, 0.4034], ["Si", 0.5088, 0.0052, 0.4032], ["Si", 0.7737, 0.2807, 0.4032], ["Si", 0.5184, 0.5164, 0.4067], ["Si", 0.7191, 0.7287, 0.4027], ["Si", 0.1244, 0.3795, 0.3686], ["Si", 0.3724, 0.1282, 0.367], ["Si", 0.1285, 0.8799, 0.3645], ["Si", 0.3765, 0.6245, 0.3666], ["Si", 0.6229, 0.377, 0.3651], ["Si", 0.8761, 0.1265, 0.3671], ["Si", 0.6204, 0.8735, 0.3627], ["Si", 0.8731, 0.6307, 0.3651], ["Si", 0.002, 0.2533, 0.3259], ["Si", 0.2533, 0.0034, 0.3244], ["Si", 0.9993, 0.7545, 0.3247], ["Si", 0.251, 0.4986, 0.3259], ["Si", 0.4986, 0.2495, 0.3253], ["Si", 0.752, 0.0002, 0.3253], ["Si", 0.4967, 0.747, 0.3239], ["Si", 0.7507, 0.5013, 0.3246], ["Si", 0.125, 0.125, 0.2843], ["Si", 0.375, 0.375, 0.2843], ["Si", 0.125, 0.625, 0.2843], ["Si", 0.375, 0.875, 0.2843], ["Si", 0.625, 0.125, 0.2843], ["Si", 0.875, 0.375, 0.2843], ["Si", 0.625, 0.625, 0.2843], ["Si", 0.875, 0.875, 0.2843], ["Si", 0.0, 0.0, 0.2437], ["Si", 0.25, 0.25, 0.2437], ["Si", 0.0, 0.5, 0.2437], ["Si", 0.25, 0.75, 0.2437], ["Si", 0.5, 0.0, 0.2437], ["Si", 0.75, 0.25, 0.2437], ["Si", 0.5, 0.5, 0.2437], ["Si", 0.75, 0.75, 0.2437], ["Si", 0.125, 0.375, 0.2031], ["Si", 0.375, 0.125, 0.2031], ["Si", 0.125, 0.875, 0.2031], ["Si", 0.375, 0.625, 0.2031], ["Si", 0.625, 0.375, 0.2031], ["Si", 0.875, 0.125, 0.2031], ["Si", 0.625, 0.875, 0.2031], ["Si", 0.875, 0.625, 0.2031], ["Si", 0.0, 0.25, 0.1624], ["Si", 0.25, 0.0, 0.1624], ["Si", 0.0, 0.75, 0.1624], ["Si", 0.25, 0.5, 0.1624], ["Si", 0.5, 0.25, 0.1624], ["Si", 0.75, 0.0, 0.1624], ["Si", 0.5, 0.75, 0.1624], ["Si", 0.75, 0.5, 0.1624], ["Si", 0.125, 0.125, 0.1218], ["Si", 0.375, 0.375, 0.1218], ["Si", 0.125, 0.625, 0.1218], ["Si", 0.375, 0.875, 0.1218], ["Si", 0.625, 0.125, 0.1218], ["Si", 0.875, 0.375, 0.1218], ["Si", 0.625, 0.625, 0.1218], ["Si", 0.875, 0.875, 0.1218], ["Si", 0.0002, 0.999, 0.0814], ["Si", 0.2449, 0.2534, 0.0811], ["Si", 0.0027, 0.4967, 0.0804], ["Si", 0.254, 0.7445, 0.0808], ["Si", 0.5021, 0.9973, 0.081], ["Si", 0.7529, 0.2485, 0.08], ["Si", 0.5043, 0.4965, 0.0807], ["Si", 0.7422, 0.757, 0.0832], ["Si", 0.1215, 0.3728, 0.0354], ["Si", 0.3739, 0.1242, 0.0442], ["Si", 0.124, 0.8665, 0.0422], ["Si", 0.3795, 0.6201, 0.039], ["Si", 0.6276, 0.3698, 0.0384], ["Si", 0.8777, 0.1234, 0.0389], ["Si", 0.6243, 0.8764, 0.0376], ["Si", 0.8685, 0.6289, 0.0473], ["Si", 0.0245, 0.2152, 0.9955], ["Si", 0.2335, 0.0124, 0.0065], ["Si", 0.9699, 0.7655, 0.0057], ["Si", 0.2818, 0.4701, 0.9993], ["Si", 0.4788, 0.2566, 0.0018], ["Si", 0.7748, 0.9796, 0.9986], ["Si", 0.5253, 0.7229, 0.9986], ["Si", 0.7356, 0.5268, 0.0046], ["O", 0.5618, 0.4009, 0.8556], ["Ta", 0.6235, 0.0344, 0.6078], ["Ta", 0.3793, 0.3663, 0.4933], ["O", 0.1241, 0.629, 0.4102], ["Ta", 0.8476, 0.9116, 0.4768], ["Ta", 0.7155, 0.371, 0.8769], ["O", 0.7295, 0.5399, 0.4905], ["O", 0.6139, 0.1021, 0.4191], ["O", 0.5643, 0.8417, 0.739], ["Al", 0.6429, 0.144, 0.9325], ["O", 0.2871, 0.4958, 0.5132], ["O", 0.2348, 0.4936, 0.669], ["O", 0.4012, 0.9355, 0.8816], ["O", 0.506, 0.9417, 0.5156], ["O", 0.1824, 0.6059, 0.8407], ["O", 0.1304, 0.5892, 0.7549], ["O", 0.8395, 0.767, 0.6263], ["O", 0.0427, 0.2414, 0.8648], ["O", 0.2497, 0.5229, 0.9543], ["Ta", 0.6172, 0.8632, 0.8001], ["Al", 0.9402, 0.2237, 0.8267], ["O", 0.4685, 0.7686, 0.9549], ["Ta", 0.8567, 0.6385, 0.666], ["Ta", 0.6743, 0.3691, 0.6238], ["O", 0.0201, 0.6151, 0.6513], ["O", 0.3335, 0.2476, 0.5331], ["O", 0.6461, 0.3096, 0.6786], ["O", 0.5398, 0.3102, 0.7756], ["O", 0.5153, 0.1871, 0.4931], ["O", 0.6253, 0.6204, 0.4173], ["O", 0.4696, 0.0603, 0.5845], ["O", 0.8569, 0.9901, 0.7048], ["O", 0.9772, 0.9657, 0.4462], ["O", 0.9903, 0.2319, 0.9489], ["Ta", 0.9443, 0.9849, 0.7564], ["O", 0.6853, 0.193, 0.6095], ["Ta", 0.9077, 0.5928, 0.9269], ["O", 0.2873, 0.3339, 0.7384], ["O", 0.493, 0.6998, 0.4881], ["O", 0.7951, 0.5206, 0.8865], ["Ta", 0.5786, 0.591, 0.5188], ["O", 0.3817, 0.6109, 0.7298], ["O", 0.9275, 0.3802, 0.5186], ["O", 0.6809, 0.6895, 0.5544], ["Al", 0.4293, 0.5708, 0.6139], ["O", 0.7075, 0.7259, 0.692], ["O", 0.7783, 0.4084, 0.582], ["Al", 0.9296, 0.452, 0.5668], ["O", 0.0473, 0.5309, 0.9033], ["O", 0.6561, 0.1307, 0.7309], ["O", 0.1281, 0.1309, 0.4205], ["O", 0.2868, 0.0024, 0.5046], ["O", 0.5267, 0.427, 0.5222], ["O", 0.7169, 0.2883, 0.9241], ["O", 0.2852, 0.7632, 0.5286], ["Ta", 0.887, 0.8783, 0.872], ["Ta", 0.3728, 0.8472, 0.4873], ["O", 0.4613, 0.6197, 0.5645], ["Ta", 0.6854, 0.9749, 0.7143], ["O", 0.9268, 0.0738, 0.8037], ["O", 0.0731, 0.3949, 0.7236], ["O", 0.8785, 0.8732, 0.989], ["O", 0.1323, 0.1106, 0.9915], ["Al", 0.459, 0.3385, 0.8211], ["Ta", 0.549, 0.6669, 0.7073], ["O", 0.2661, 0.7577, 0.7951], ["O", 0.0522, 0.4268, 0.5976], ["O", 0.0143, 0.8104, 0.8422], ["Al", 0.0494, 0.1469, 0.9084], ["O", 0.8578, 0.7555, 0.9083], ["O", 0.0699, 0.1005, 0.7373], ["O", 0.0014, 0.6801, 0.9667], ["O", 0.2214, 0.74, 0.9122], ["Ta", 0.6481, 0.3363, 0.7342], ["O", 0.8024, 0.3832, 0.7516], ["Ta", 0.3436, 0.8482, 0.9253], ["O", 0.2853, 0.2904, 0.4505], ["Al", 0.4713, 0.0685, 0.8597], ["Al", 0.6467, 0.1487, 0.4668], ["O", 0.7498, 0.0425, 0.488], ["Ta", 0.1381, 0.2489, 0.7576], ["Ta", 0.849, 0.4302, 0.4732], ["O", 0.0004, 0.3202, 0.7874], ["O", 0.741, 0.278, 0.4547], ["O", 0.4483, 0.9294, 0.4395], ["O", 0.2883, 0.9505, 0.9653], ["O", 0.9575, 0.5877, 0.8018], ["O", 0.8799, 0.3847, 0.4145], ["O", 0.2502, 0.3891, 0.8788], ["O", 0.8939, 0.5983, 0.7212], ["O", 0.9473, 0.0181, 0.895], ["O", 0.5265, 0.7168, 0.8102], ["Ta", 0.0983, 0.7076, 0.8025], ["O", 0.5218, 0.4361, 0.6159], ["O", 0.8271, 0.497, 0.9661], ["Ta", 0.4149, 0.0873, 0.5286], ["O", 0.2048, 0.1205, 0.8988], ["O", 0.8992, 0.8491, 0.526], ["O", 0.3811, 0.3634, 0.9883], ["O", 0.4834, 0.6533, 0.6565], ["O", 0.7241, 0.9328, 0.5805], ["O", 0.2668, 0.5825, 0.5993], ["Ta", 0.2501, 0.4988, 0.7231], ["Ta", 0.9541, 0.4832, 0.7572], ["O", 0.6014, 0.1058, 0.8846], ["O", 0.7677, 0.796, 0.4455], ["O", 0.029, 0.8417, 0.7646], ["O", 0.9161, 0.6178, 0.5631], ["O", 0.771, 0.5016, 0.6513], ["O", 0.7639, 0.9174, 0.7668], ["O", 0.5221, 0.1798, 0.964], ["O", 0.9709, 0.5367, 0.4546], ["O", 0.6327, 0.6233, 0.9861], ["O", 0.3921, 0.2068, 0.8448], ["O", 0.5235, 0.9913, 0.8132], ["O", 0.7377, 0.8686, 0.8419], ["Al", 0.2244, 0.2307, 0.8614], ["O", 0.2663, 0.7804, 0.4474], ["Ta", 0.2249, 0.544, 0.8993], ["Ta", 0.37, 0.635, 0.8225], ["Ta", 0.8258, 0.7592, 0.57], ["O", 0.3756, 0.475, 0.8044], ["O", 0.7302, 0.0319, 0.9563], ["O", 0.3876, 0.6155, 0.8767], ["O", 0.6026, 0.5115, 0.724], ["Al", 0.1351, 0.5249, 0.6268], ["O", 0.4697, 0.4545, 0.4479], ["Al", 0.3021, 0.6179, 0.5475], ["O", 0.1984, 0.208, 0.8057], ["O", 0.6155, 0.9754, 0.6611], ["O", 0.7983, 0.2842, 0.8378]]}, "definitions": "The barrier for holes is the channel's valence edge less the insulator's, and that for electrons is the insulator's conduction edge less the channel's. By our own rule, the glass's valence edge passes over one filled level for every 20 anions, which in oxides usually puts it 0.2 to 0.7 eV under the highest, and with nitrogen can put it further. Its conduction edge passes over up to as many empty levels that are spread over fewer than ten atoms.", "run_times": ["r²SCAN and HSE06 on the channel's crystal in our DFT code (8 atoms): 26 s on 16 vCPUs (Intel Xeon).", "melt, quench and vibrations of the glass with PET-MAD, 6 runs (96 atoms): 1,826 to 2,094 s each on 4 vCPUs (AMD EPYC).", "r²SCAN relaxation of the glass in our DFT code, 6 runs (96 atoms): 164 to 780 s each on 16 vCPUs (AMD EPYC).", "levels of the glass in our DFT code, once with HSE06 and twice with dielectric-dependent PBE0, 6 runs (96 atoms): 174 to 640 s each on 16 vCPUs (AMD EPYC, Intel Xeon).", "melt and quench of the insulator on the channel with PET-MAD, 10 runs (219 atoms): 446 to 1,293 s each on 16 vCPUs (AMD EPYC, Intel Xeon).", "r²SCAN relaxation of the stack in our DFT code, 10 runs (219 atoms): 100 to 221 s each on 16 vCPUs (AMD EPYC, Intel Xeon)."]}